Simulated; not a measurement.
{"formula": "In3Ga8Sn3", "space_group": "Immm", "property": "optical response and colour of a metal", "method": {"name": "r²SCAN", "program": "dft", "known_error": "In our tests on 21 metals, its reflectance near 633 nm missed the measured one by 4 percentage points in the median, but by 19 to 28 in copper, TiN and AuAl₂, and in an earlier test by 38 in VN."}, "notes": ["The spectrum is that of independent particles, without local fields or spin–orbit coupling. The free electrons' damping isn't calculated, but taken as 0.1 eV. The transitions between bands are smeared by 0.1 eV, and their lifetimes, which would smooth peaks and dips, are left out.", "A reflectance is a flat surface's at normal incidence, and the colour is that of its mirror reflection in daylight. They and ε are means over polarisations. The film is free-standing and has that mean ε, and the sunlight is AM1.5G. The sphere is far smaller than the wavelength, and a value for a range is a mean over photon energy.", "The lowest plasmon is taken as the first energy at which ε₁ rises through zero with an ε₂ under 2, or under 5 if that zero is sharp. The strongest peak of energy loss can lie far higher. Over 8 eV ε₁ often grazes zero, so the plasmon can be many eV wide, and another zero could have counted. Its energy hasn't been tested against measurement.", "The remaining notes are on the crystal's structure and ground state.", "r²SCAN puts grey tin, the reference for Sn, about 0.1 eV per atom too far below white tin, the metal (against the real difference in Mehl et al., arXiv:2010.07168). So a metal's formation energy can be about 0.1 eV too high for each Sn atom, as our fit to measured intermetallics also finds, with a wide scatter. That changes its energy above the hull only where elemental Sn is a competing phase."], "values": {"unscreened_plasma_energy_of_free_electrons_eV": 6.3, "least_unscreened_plasma_energy_over_polarisations_eV": 5.59, "polarisation_of_plasmon_and_onset": "along a", "lowest_plasmon_eV": 12.88, "interband_onset_eV": null, "reflectance_percent": {"450 nm": 83, "550 nm": 83, "633 nm": 83, "650 nm": 83}, "permittivity_at_633_nm": {"ε1": -40, "ε2": 32}, "interband_ε2": {"0.5 eV": 184, "0.75 eV": 110, "1 eV": 86, "1.25 eV": 76, "1.5 eV": 57, "2 eV": 30, "3 eV": 10, "5 eV": 1.9}, "plasmonic_quality_−ε1/ε2_at_633_nm": 1.3, "colour_CIELAB": {"L*": 93, "a*": 0, "b*": 0, "C*": 0}, "sunlight_absorbed_by_an_opaque_piece_percent": 16, "daylight_through_a_10_nm_film_percent": 10, "width_of_hyperbolic_range_eV": 0.0, "absorption_of_a_small_sphere_in_water_um2_per_um3": {"400 to 700 nm": 5.0, "700 to 1350 nm": 1.4}, "mean_interband_ε2_from_800_to_2500_nm": 94}, "structure": {"cell": {"a": 4.305, "b": 11.414, "c": 12.811}, "sites": [["In", "2a", 0, 0, 0], ["In", "4i", 0, 0, 0.3139], ["Ga", "8l", 0, 0.2488, 0.1607], ["Ga", "8l", 0, 0.3891, 0.326], ["Sn", "2d", 0.5, 0, 0.5], ["Sn", "4h", 0, 0.219, 0.5]], "relaxed_in": "r²SCAN", "starting_structure": "a calculated one from the Alexandria database"}, "ground_state": {"method": "r²SCAN", "program": "dft", "energy_above_hull_meV_per_atom": 117, "magnetic_order": "none"}, "notes_on_the_results": {"notes": ["The free electrons' plasma energy is 6.30 eV (7.1 along a, 5.6 along b and 6.1 along c). The plasmon is given for light polarised along a, where the crystal conducts best. With the transitions between bands, the lowest plasmon lies at 12.88 eV, where that polarisation's ε₁ rises through zero and ε₂, with the free electrons' part, is 0.11.", "For light polarised along a, the ε₂ of the transitions between bands is already over 1 at 0.3 eV, the lowest energy that is looked at, so no onset is given. A clear window, in which it stays under 1 just above the plasmon, is looked for only where the plasmon lies under 5 eV.", "The absorption of a small sphere of it in water has no strong, clear peak between 0.5 and 5 eV, but rises to 50 μm² per μm³ by 5 eV. The sphere's plasmon needs ε₁ near −3.5 and a small ε₂."]}, "run_times": {"this_property": ["r²SCAN single point with independent-particle optics (14 atoms, 192 k-points, 185 bands, k·p interpolation between the k-points): 3.7 min on 4 vCPUs (Intel Xeon)."]}}